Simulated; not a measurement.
{"formula": "CdI2", "space_group": "P-3m1", "property": "electric field gradients and quadrupole couplings", "method": {"name": "r²SCAN+rVV10", "program": "dft", "known_error": "In our tests on 74 crystals, 83 quadrupole couplings of various elements lay typically 10% from the measured ones, and within 25% four times in five, though small ones can be far off."}, "notes": ["The gradients are for atoms at rest. Vzz is the tensor's principal value of largest size. A coupling is the size of eQVzz/h, for the isotope's tabulated quadrupole moment Q (Stone, IAEA, INDC(NDS)-0833, 2021). A site's number counts its element's sites in the structure's order.", "Spin–orbit coupling is left out, which can move the gradients at and beside I. In our tests it moved some heavy elements' by next to nothing, and Bi's in Bi₂Se₃ by over half.", "The remaining notes are on the crystal's structure and ground state.", "The gap of a halide in r²SCAN+rVV10 is typically 25 to 35% too narrow, by our tests.", "With spin–orbit coupling a gap in r²SCAN+rVV10 is usually too narrow, so it needn't be nearer the real one than the gap without."], "structure": {"cell": {"a": 4.247, "c": 20.691}, "sites": [["Cd", "1a", 0, 0, 0], ["Cd", "2d", "1/3", "2/3", 0.3331], ["I", "2c", 0, 0, 0.25], ["I", "2d", "1/3", "2/3", 0.5838], ["I", "2d", "1/3", "2/3", 0.9169]], "relaxed_in": "r²SCAN+rVV10", "starting_structure": "a calculated one from the Materials Project"}, "values": {"sites": {"Cd1": {"Vzz_1e21_V_per_m2": 0.012, "asymmetry": 0.0}, "Cd2": {"Vzz_1e21_V_per_m2": 0.016, "asymmetry": 0.0}, "I1": {"Vzz_1e21_V_per_m2": -4.98, "asymmetry": 0.0, "Vzz_axis": "along c", "isotope": "127I", "quadrupole_coupling_size_MHz": 82.9, "highest_NQR_line_MHz": 24.9}, "I2": {"Vzz_1e21_V_per_m2": -5.16, "asymmetry": 0.0, "Vzz_axis": "along c", "isotope": "127I", "quadrupole_coupling_size_MHz": 85.9, "highest_NQR_line_MHz": 25.8}, "I3": {"Vzz_1e21_V_per_m2": -5.3, "asymmetry": 0.0, "Vzz_axis": "along c", "isotope": "127I", "quadrupole_coupling_size_MHz": 88.1, "highest_NQR_line_MHz": 26.4}}}, "ground_state": {"method": "r²SCAN+rVV10", "program": "dft", "energy_above_hull_meV_per_atom": 0, "magnetic_order": "none"}, "notes_on_the_results": {"notes": ["By Löwdin's projections, I1's p orbital along the axis of Vzz holds 1.87 electrons, and the two across it 1.84 each on average; I2's p orbital along the axis of Vzz holds 1.87 electrons, and the two across it 1.84 each on average; I3's p orbital along the axis of Vzz holds 1.87 electrons, and the two across it 1.84 each on average. These counts move charge from anions to cations, so they compare only between sites with like neighbours, and to about 0.03 electron. In our tests an imbalance of under 0.2 electron followed the gradient poorly."]}, "run_times": {"this_property": ["r²SCAN+rVV10 single point with electric field gradients (9 atoms, 162 k-points): 24 s on 4 vCPUs (AMD EPYC).", "r²SCAN+rVV10 single point (9 atoms, 162 k-points): 21 s on 4 vCPUs (AMD EPYC).", "Together these used 3.0 vCPU-minutes."]}}